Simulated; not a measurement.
{"formula": "CaAg3In2", "space_group": "P6_3/mmc", "property": "electric field gradients and quadrupole couplings", "method": {"name": "r²SCAN", "program": "dft", "known_error": "In our tests on 74 crystals, 83 quadrupole couplings of various elements lay typically 10% from the measured ones, and within 25% four times in five, though small ones can be far off."}, "notes": ["The gradients are for atoms at rest. Vzz is the tensor's principal value of largest size. A coupling is the size of eQVzz/h, for the isotope's tabulated quadrupole moment Q (Stone, IAEA, INDC(NDS)-0833, 2021). A site's number counts its element's sites in the structure's order.", "Spin–orbit coupling is left out, which can move the gradients at and beside In. In our tests it moved some heavy elements' by next to nothing, and Bi's in Bi₂Se₃ by over half."], "caution": "Some of these results are doubtful; see the notes after them.", "values": {"sites": {"Ca": {"Vzz_1e21_V_per_m2": -0.19, "asymmetry": 0.0, "isotope": "43Ca", "quadrupole_coupling_size_MHz": 0.183, "highest_NQR_line_MHz": 0.039}, "Ag1": {"Vzz_1e21_V_per_m2": 1.35, "asymmetry": 0.0}, "Ag2": {"Vzz_1e21_V_per_m2": null}, "In": {"Vzz_1e21_V_per_m2": 9.24, "asymmetry": 0.0, "Vzz_axis": "along c (towards a neighbouring Ag)", "isotope": "115In", "quadrupole_coupling_size_MHz": 172, "highest_NQR_line_MHz": 28.7}}}, "structure": {"cell": {"a": 4.771, "c": 13.222}, "sites": [["Ca", "2b", 0, 0, 0.25], ["Ag", "2a", 0, 0, 0], ["Ag", "4f", "1/3", "2/3", 0.1363], ["In", "4f", "1/3", "2/3", 0.5893]], "relaxed_in": "r²SCAN", "starting_structure": "a calculated one from the Alexandria database"}, "ground_state": {"method": "r²SCAN", "program": "dft", "energy_above_hull_meV_per_atom": 49, "magnetic_order": "none"}, "notes_on_the_results": {"notes": ["In 10²¹ V/m², Vzz comes out as −0.25 (asymmetry 0.00) at Ag2. That isn't given as a value, since it changes much with the k-points.", "By Löwdin's projections, In's p orbital along the axis of Vzz holds 0.74 electrons, and the two across it 0.88 each on average. These counts move charge from anions to cations, so they compare only between sites with like neighbours, and to about 0.03 electron. In our tests an imbalance of under 0.2 electron followed the gradient poorly.", "At Ca and Ag1, a coarser mesh of k-points may change the gradient by up to a quarter, or by 0.04 × 10²¹ V/m² where it is small.", "The remaining notes are on the crystal's structure and ground state.", "Another structure of this formula, one from Alexandria in space group C2/m, lies 15 meV per atom below the crystal."]}, "run_times": {"this_property": ["r²SCAN single point with electric field gradients (12 atoms, 845 k-points): 16 s on 16 vCPUs (Intel Xeon).", "r²SCAN single point with electric field gradients (12 atoms, 484 k-points): 74 s on 4 vCPUs (Intel Xeon).", "r²SCAN single point (12 atoms, 484 k-points): 55 s on 4 vCPUs (Intel Xeon).", "Together these used 13 vCPU-minutes."]}}